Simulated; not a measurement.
{"formula": "SnGeTe2", "space_group": "R3m", "property": "point defect", "of": {"defect": "Ni on Ge's site"}, "method": {"name": "r²SCAN+rVV10 supercell at one k-point, searched from several starting structures in PBEsol, corrected for its size, and set against HSE06's band edges", "program": "VASP 6.6.1, with our DFT code for the band edges and the permittivity, and pydefect 0.10.1 for the correction", "known_error": "Twenty-nine levels of Ti to Cu, nearly all in tetrahedral semiconductors, were 0.2 eV from measured ones on average, but both in gaps of over 3.5 eV were 0.8 too high; formation energies were 0.5 eV off for Schottky and Frenkel pairs, nearly all in halides, and a like calculation of neutral oxygen vacancies was 0.8 eV off."}, "notes": ["Charges from +2 to −2 were calculated, in a supercell of 48 atoms whose images lie 12.0 Å apart. There, at one mean-value k-point, away from Γ, VASP relaxed 26 defect structures with PBEsol, and then, with r²SCAN+rVV10, the best at each charge that the defect held. A relaxation stops, often at its first step in the second functional, once it is predicted to gain under 4 meV more in the first or 8 meV in the second, and that gain is counted. One that runs out of steps may have up to 50 meV left. The size correction (after Kumagai and Oba) uses a static permittivity of 23 to 30 by axis.", "The remaining notes are on the crystal's structure and ground state.", "With spin–orbit coupling a gap in r²SCAN+rVV10 is usually too narrow, so it needn't be nearer the real one than the gap without."], "caution": "Some of these results are doubtful; see the notes after them.", "values": {"host_band_gap_eV": 0.28, "stable_charges": [0, -2], "transition_levels": [{"charges": "0/-2", "above_valence_band_eV": 0.14, "below_conduction_band_eV": 0.14}], "formation_energy_with_fermi_level_at_valence_band_top_eV": {"0": 0.68, "-2": 0.96}, "formation_energy_with_fermi_level_in_mid_gap_eV": 0.68, "growth_for_these_energies": {"favours_the_defect": "most", "chemical_potentials_from_elements_at_0_K_eV": {"Ni": -0.53, "Ge": -0.04}, "in_equilibrium_with": ["the phases into which the crystal would decompose, in its place", "solid SnTe from the Materials Project", "solid NiGe from the Materials Project", "solid NiTe₂ from the Materials Project"]}, "unpaired_electrons": {"0": 2, "-2": 0}}, "structure": {"cell": {"a": 4.184, "c": 24.708}, "sites": [["Sn", "3a", 0, 0, 0], ["Ge", "3a", 0, 0, 0.1752], ["Te", "3a", 0, 0, 0.5974], ["Te", "3a", 0, 0, 0.7841]], "relaxed_in": "r²SCAN+rVV10", "starting_structure": "a calculated one from the Alexandria database"}, "ground_state": {"method": "r²SCAN+rVV10", "program": "our DFT code", "energy_above_hull_meV_per_atom": 63, "magnetic_order": "none"}, "notes_on_the_results": {"notes": ["Aligned by the mean electrostatic potential, HSE06's valence-band top lies 0.06 eV below r²SCAN+rVV10's, and its conduction-band bottom 0.09 eV above r²SCAN+rVV10's, whose gap is 0.13 eV with the supercell's settings. Spin–orbit coupling is left out, and may narrow that gap by up to a few tenths of an eV. Unless it is said below, a deep level stays put while those edges move, so its depth changes by that edge's shift.", "The level (0/−2) takes more than one electron at once (negative U), and there the charge −1 lies 0.11 eV higher by a hydrogen-like estimate.", "At a charge of 0, with two unpaired electrons and 68% of the atoms' spin on one Ni, it has 5 Te at 2.61 to 3.12 Å, where Ge had 6 Te at 2.81 to 3.26 Å (of which 1 Te is now 3.61 Å away). At a charge of −2, it has 2 Ge at 2.39 to 2.53 Å and 4 Te at 2.55 to 2.68 Å, where Ge had 6 Te at 2.81 to 3.26 Å (of which 3 Te are now 5.14 Å away), and lies 2.6 Å off the site.", "These energies put the crystal 63 meV per atom above its competing phases of other formulas, so it is taken as level with them, which narrows the chemical potentials' range or fixes them.", "Where Ni has a partly filled d or f shell, its levels are less sure, since r²SCAN misplaces such a shell. That near the conduction-band bottom, and at so high a charge, (0/−2) may not lie in the gap at all, given the error of the correction for the cell's size.", "No growth is in equilibrium with so unstable a crystal. Its own atoms' chemical potentials are on average 0.06 eV higher than those that are used, and one element's may be several times that, which would shift the formation energies, but not the levels.", "At a charge of −2 it has moved so far that it is really an interstitial beside a vacancy. An electron that might trap itself beside it wasn't sought. Only the nearest neighbours are listed, so longer bonds may be left out.", "The remaining notes are on the crystal's structure and ground state.", "Another structure of this formula, one from Alexandria in space group R-3m, lies 27 meV per atom below the crystal.", "In r²SCAN+rVV10, a gap as narrow as this crystal's is often half the real one, or less."]}, "run_times": {"this_property": ["Our DFT code, r²SCAN single point, 2 runs (4 atoms): 3 s (100 k-points) and 6 s (392 k-points) on 4 vCPUs (AMD EPYC).", "Our DFT code, r²SCAN single point with band energies, 6 runs (4 atoms): from 4 s (242 k-points, bands at 9 k-points) to 9 s (242 k-points, bands at 151 k-points) on 4 vCPUs (AMD EPYC), summing to 40 s.", "Our DFT code, HSE06 single point with band energies (4 atoms, 196 k-points, bands at 7 k-points): 1.7 min on 16 vCPUs (AMD EPYC).", "Our DFT code, r²SCAN DFPT Γ-point phonons, permittivity and Born charges with their ground state (4 atoms, 242 k-points, 1,024-point k-mesh for the density and further k-points of its own for the field's response): 35 s on 16 vCPUs (AMD EPYC).", "pydefect, finite-size charge corrections, 29 runs: 2 to 3 s each on 4 vCPUs, summing to 72 s.", "Its runs, timed or not, include those on the perfect crystal, and any on an element, but not those behind its hull of competing phases."]}}